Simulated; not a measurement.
{"material": "amorphous SiO₂/largely crystalline HfO₂ with an oxide layer of 75% La and 25% Tl", "family": "dipole layers between amorphous silica and largely crystalline hafnia", "design": {"dopant": "Tl", "codopant": "La", "share": 75}, "added_cations_1e14_per_cm2": {"La": 5.44, "Tl": 1.81}, "method": "Learned potentials made this structure. NEP89 quenched the two films, and PET-MAD relaxed them, and then, with every mass set to 25 u, melted the middle of the stack at 5000 K, held it at 3200 K for 4.5 ps, cooled it to 1400 K in 9 ps and then to 100 K, and relaxed it. r²SCAN at 500 eV (PAW, Γ point, dipole correction) then relaxed it for up to 12 steps, towards 0.12 eV/Å. Atoms tagged 0 stayed where the potentials put them, and those tagged 2 moved as one body. The undoped stacks' and crystalline oxides' values were calculated beforehand in the DFT code, with the same PAW files. A threshold shift is the vacuum step of a blank, which is the same stack with a layer of HfO₂, less this stack's.", "check_against_measurements": "This method missed its check: for six elements, differences between mean shifts were 0.32 V off, where 0.25 was allowed and predicting no change gives 0.44. That supports a large change's direction, and not its size. The other quantities are unchecked. No measured shift was compared for Tl.", "limits": "There is no silicon channel, gate metal or fixed charge, and the layer was put at the interface by hand. The potentials have no explicit long-range electrostatics. PET-MAD's energies favour large dipoles more than r²SCAN's do, so it probably exaggerates differences between layers. The slab's free faces can set its gap. The melt's height is fixed by an assumed volume for each oxide, which the added thickness mostly repeats.", "note": "This is one small glass. Its step scatters from glass to glass by 0.6 to 1.2 V, depending on the layer, so only the mean of many is a prediction. A state's shares are as the DFT code divides it among the atoms, and another division would give other shares.", "zero_of_the_shifts": "The blank only adds HfO₂ to HfO₂, which should shift nothing, yet its vacuum step lies 0.26 ± 0.05 V from that of the stack with no layer, for an unknown cause. So the zero of these shifts is unsure by about that much, and those from the blank were mostly more negative than the measured ones.", "threshold_shift_of_all_cells_V": {"mean": -0.825, "standard_error": 0.069, "cells": 127, "mean_from_the_stack_with_no_layer": -0.556}, "r2SCAN": {"vacuum_step_hafnia_less_silica_eV": -0.505, "slab_gap_eV": 4.055, "highest_filled_state_shares": {"O": 0.88, "Si": 0.0, "Hf": 0.04, "Tl": 0.07, "La": 0.01}, "lowest_empty_state_shares": {"O": 0.42, "Si": 0.15, "Hf": 0.01, "Tl": 0.13, "La": 0.28}, "threshold_shift_V": -0.461, "largest_force_left_eV_per_angstrom": 0.093, "dopants": {"La": {"effective_coordination_number": 4.58, "oxygen_bond_angstrom": 2.385, "share_of_its_oxygens_on_Si": 0.57, "share_of_its_oxygens_on_Hf": 0.43}, "Tl": {"effective_coordination_number": 2.93, "oxygen_bond_angstrom": 2.506, "share_of_its_oxygens_on_Si": 0.83, "share_of_its_oxygens_on_Hf": 0.5}}, "Si_O_Si_bridges": 41, "oxygens_on_one_Si": 14, "O_O_bonds": 0}, "HSE06_on_that_structure": {"vacuum_step_hafnia_less_silica_eV": -0.585, "slab_gap_eV": 4.801}, "structure_from_the_learned_potentials": {"cell_angstrom": [10.5, 10.5, 30.0], "elements": "O Si Si Si O O O Si O O O O O O O Si O O Si Si O O Si O O Si O O Si O Si O Si O Si O O O Si O O O O O Si Si O O O Si O O O O Si O O Si O O O O O Si O Si O Si Si Si O O O O Hf O O O Hf Hf O Hf O Hf Hf O O Hf O O O O Hf O O O O Hf Hf O O O Hf O O Hf O O O O Hf O Hf Hf O O Hf Hf Hf O O O O O O O O O Hf O O Hf Hf Hf Hf O O O O Hf O O O O Tl O La La O La O Tl O O O La O La La O O O", "tags": "000101011001010100111011011100010111100000010000100101010111101011000101121212111112222212121112122222221121222112121211212212111121221211222111111111111111111111", "positions_angstrom": [[7.743, 0.365, 5.833], [9.655, 6.299, 8.452], [7.18, 1.645, 6.708], [9.787, 8.274, 10.656], [1.966, 5.513, 6.035], [2.675, 3.775, 9.979], [10.245, 7.582, 7.667], [2.053, 9.054, 10.543], [9.848, 9.748, 9.92], [6.762, 8.245, 5.638], [7.498, 1.3, 8.286], [9.878, 1.724, 10.855], [8.402, 5.485, 7.801], [4.571, 0.546, 11.288], [0.429, 5.288, 8.373], [6.571, 9.409, 14.348], [3.124, 0.401, 7.059], [3.268, 7.054, 7.797], [8.649, 7.438, 13.427], [7.873, 4.492, 13.304], [0.932, 3.186, 12.384], [9.973, 4.476, 6.081], [4.636, 7.483, 11.248], [8.063, 4.294, 14.88], [5.882, 6.712, 7.626], [4.841, 5.112, 13.222], [5.78, 8.559, 11.14], [7.133, 10.427, 10.428], [1.796, 0.036, 7.929], [5.55, 1.588, 6.508], [4.544, 6.226, 8.384], [0.899, 7.891, 10.754], [3.195, 3.532, 8.476], [9.178, 7.016, 9.836], [9.976, 3.168, 11.632], [8.643, 3.261, 12.557], [6.32, 10.342, 13.026], [1.057, 1.199, 8.824], [6.973, 10.341, 8.835], [4.412, 6.795, 5.499], [4.245, 4.676, 8.001], [9.366, 8.758, 5.647], [4.045, 2.17, 8.584], [4.742, 6.621, 12.581], [7.913, 9.271, 6.227], [8.308, 4.665, 6.404], [7.144, 5.593, 5.6], [2.264, 9.379, 8.975], [6.108, 7.534, 20.828], [2.872, 6.86, 6.219], [5.365, 10.351, 8.477], [4.564, 6.463, 9.982], [7.734, 9.245, 7.876], [3.24, 8.33, 11.321], [6.051, 6.814, 6.014], [1.48, 10.493, 11.153], [7.751, 3.126, 6.378], [5.886, 10.169, 11.48], [9.188, 8.333, 12.138], [2.92, 2.167, 14.511], [4.616, 5.29, 14.806], [1.903, 3.441, 7.464], [6.284, 4.426, 12.886], [0.908, 4.65, 6.941], [3.147, 5.864, 18.67], [3.339, 2.158, 16.104], [0.64, 10.018, 6.958], [0.274, 8.526, 6.467], [4.538, 0.976, 7.626], [0.249, 0.607, 10.156], [1.712, 7.989, 5.829], [7.643, 10.244, 15.212], [8.518, 5.919, 12.845], [2.231, 5.796, 22.68], [10.255, 2.279, 20.389], [10.204, 2.3, 22.473], [2.657, 3.554, 16.753], [2.232, 9.296, 22.683], [4.786, 2.287, 20.359], [4.521, 5.849, 20.38], [3.553, 2.273, 18.757], [10.215, 5.605, 20.272], [0.507, 7.538, 20.502], [3.697, 9.295, 24.08], [6.362, 0.552, 22.978], [7.477, 2.303, 22.681], [4.949, 5.801, 22.496], [6.362, 7.55, 22.978], [2.925, 7.573, 16.538], [4.992, 0.549, 24.453], [3.508, 7.516, 20.701], [7.808, 4.052, 24.497], [10.21, 9.476, 20.278], [6.048, 4.103, 20.87], [8.934, 3.798, 20.264], [7.474, 9.301, 22.683], [3.073, 9.17, 18.802], [3.697, 2.294, 24.08], [8.954, 2.3, 24.061], [10.246, 7.55, 24.428], [7.806, 0.553, 24.496], [10.203, 5.799, 22.473], [3.696, 5.795, 24.078], [4.949, 9.3, 22.497], [8.526, 9.016, 19.232], [2.285, 0.595, 18.811], [2.549, 7.544, 24.496], [6.402, 2.306, 18.995], [2.549, 4.045, 24.496], [4.993, 7.546, 24.453], [1.118, 0.545, 22.961], [7.976, 3.999, 17.418], [1.964, 7.518, 18.246], [1.117, 4.045, 22.958], [5.928, 9.31, 18.835], [2.549, 0.544, 24.501], [7.278, 4.243, 19.218], [8.954, 5.799, 24.061], [2.292, 3.941, 18.789], [3.572, 4.051, 20.45], [10.248, 4.047, 24.429], [8.473, 6.099, 19.384], [10.245, 0.55, 24.429], [4.993, 4.048, 24.454], [5.878, 5.847, 18.752], [4.95, 2.302, 22.497], [8.241, 0.796, 17.541], [0.569, 9.862, 18.533], [4.514, 9.224, 20.388], [3.595, 0.534, 20.476], [2.232, 2.294, 22.682], [7.12, 7.572, 19.024], [1.117, 7.546, 22.958], [8.953, 9.299, 24.061], [7.304, 0.395, 19.229], [7.476, 5.8, 22.681], [2.641, 0.816, 16.79], [0.942, 2.285, 18.798], [7.807, 7.55, 24.495], [6.362, 4.051, 22.979], [10.202, 9.3, 22.473], [6.076, 0.54, 20.888], [0.961, 0.541, 20.835], [8.926, 0.733, 20.379], [1.999, 4.754, 14.828], [0.597, 5.23, 18.524], [9.296, 9.305, 16.681], [7.142, 2.223, 16.047], [9.559, 7.51, 14.744], [1.585, 5.252, 11.179], [4.956, 2.14, 16.181], [2.74, 9.524, 14.947], [3.61, 4.318, 12.532], [0.949, 4.028, 20.836], [10.081, 4.454, 10.692], [9.304, 5.757, 16.566], [7.53, 7.445, 17.033], [3.086, 2.042, 12.241], [5.073, 6.94, 16.304], [0.182, 7.522, 17.317], [5.223, 8.972, 15.139], [7.168, 7.965, 13.821]]}, "structure_after_r2SCAN": {"cell_angstrom": [10.5, 10.5, 30.0], "elements": "O Si Si Si O O O Si O O O O O O O Si O O Si Si O O Si O O Si O O Si O Si O Si O Si O O O Si O O O O O Si Si O O O Si O O O O Si O O Si O O O O O Si O Si O Si Si Si O O O O Hf O O O Hf Hf O Hf O Hf Hf O O Hf O O O O Hf O O O O Hf Hf O O O Hf O O Hf O O O O Hf O Hf Hf O O Hf Hf Hf O O O O O O O O O Hf O O Hf Hf Hf Hf O O O O Hf O O O O Tl O La La O La O Tl O O O La O La La O O O", "tags": "000101011001010100111011011100010111100000010000100101010111101011000101121212111112222212121112122222221121222112121211212212111121221211222111111111111111111111", "positions_angstrom": [[7.743, 0.365, 5.833], [9.655, 6.299, 8.452], [7.18, 1.645, 6.708], [9.854, 8.247, 10.67], [1.966, 5.513, 6.035], [2.706, 3.82, 9.974], [10.245, 7.582, 7.667], [2.098, 9.037, 10.542], [9.907, 9.726, 9.946], [6.762, 8.245, 5.638], [7.498, 1.3, 8.286], [9.959, 1.709, 10.906], [8.402, 5.485, 7.801], [4.716, 0.455, 11.445], [0.429, 5.288, 8.373], [6.916, 9.342, 14.398], [3.124, 0.401, 7.059], [3.268, 7.054, 7.797], [8.884, 7.354, 13.458], [8.011, 4.476, 13.357], [1.043, 3.094, 12.504], [9.973, 4.476, 6.081], [4.688, 7.463, 11.253], [8.137, 4.316, 14.945], [5.882, 6.712, 7.626], [4.988, 5.084, 13.223], [5.893, 8.477, 11.196], [7.192, 10.379, 10.415], [1.796, 0.036, 7.929], [5.55, 1.588, 6.508], [4.544, 6.226, 8.384], [0.967, 7.858, 10.758], [3.195, 3.532, 8.476], [9.204, 7.013, 9.842], [10.106, 3.124, 11.729], [8.77, 3.206, 12.659], [6.621, 10.208, 13.047], [1.057, 1.199, 8.824], [6.973, 10.341, 8.835], [4.412, 6.795, 5.499], [4.245, 4.676, 8.001], [9.366, 8.758, 5.647], [4.045, 2.17, 8.584], [4.713, 6.578, 12.577], [7.913, 9.271, 6.227], [8.308, 4.665, 6.404], [7.144, 5.593, 5.6], [2.264, 9.379, 8.975], [6.748, 7.28, 20.85], [2.872, 6.86, 6.219], [5.365, 10.351, 8.477], [4.599, 6.463, 9.975], [7.734, 9.245, 7.876], [3.323, 8.352, 11.288], [6.051, 6.814, 6.014], [1.545, 10.476, 11.162], [7.751, 3.126, 6.378], [6.038, 10.081, 11.552], [9.291, 8.302, 12.165], [3.306, 1.953, 14.606], [4.848, 5.272, 14.816], [1.903, 3.441, 7.464], [6.459, 4.513, 12.829], [0.908, 4.65, 6.941], [3.703, 5.693, 18.787], [3.847, 1.971, 16.157], [0.64, 10.018, 6.958], [0.274, 8.526, 6.467], [4.538, 0.976, 7.626], [0.302, 0.591, 10.182], [1.712, 7.989, 5.829], [8.093, 10.134, 15.154], [8.764, 5.842, 12.875], [2.875, 5.547, 22.703], [10.867, 2.04, 20.418], [10.848, 2.052, 22.496], [3.21, 3.359, 16.843], [2.876, 9.048, 22.706], [5.418, 2.055, 20.382], [5.132, 5.633, 20.419], [4.146, 2.049, 18.822], [10.808, 5.359, 20.281], [1.102, 7.293, 20.483], [4.342, 9.046, 24.103], [7.006, 0.303, 23.001], [8.121, 2.055, 22.704], [5.594, 5.553, 22.519], [7.006, 7.301, 23.001], [3.417, 7.366, 16.592], [5.637, 0.3, 24.476], [4.16, 7.286, 20.863], [8.452, 3.803, 24.52], [10.816, 9.232, 20.29], [6.698, 3.85, 20.892], [9.554, 3.564, 20.279], [8.119, 9.053, 22.706], [3.665, 8.896, 18.895], [4.342, 2.046, 24.103], [9.598, 2.052, 24.084], [10.891, 7.302, 24.45], [8.45, 0.304, 24.519], [10.847, 5.551, 22.496], [4.341, 5.547, 24.101], [5.593, 9.052, 22.52], [9.12, 8.768, 19.275], [2.904, 0.345, 18.885], [3.194, 7.296, 24.519], [7.011, 2.064, 18.991], [3.194, 3.797, 24.519], [5.637, 7.298, 24.476], [1.762, 0.297, 22.984], [8.667, 3.707, 17.454], [2.429, 7.309, 18.276], [1.762, 3.796, 22.981], [6.523, 9.06, 18.856], [3.193, 0.296, 24.524], [7.894, 4.006, 19.23], [9.598, 5.55, 24.083], [2.894, 3.734, 18.885], [4.21, 3.82, 20.51], [10.892, 3.798, 24.452], [9.082, 5.857, 19.349], [10.889, 0.301, 24.452], [5.637, 3.8, 24.477], [6.482, 5.6, 18.763], [5.594, 2.053, 22.52], [8.79, 0.524, 17.533], [1.214, 9.516, 18.549], [5.125, 8.977, 20.432], [4.229, 0.299, 20.524], [2.876, 2.045, 22.705], [7.715, 7.33, 19.044], [1.761, 7.298, 22.981], [9.598, 9.051, 24.084], [7.91, 0.136, 19.25], [8.121, 5.552, 22.704], [3.228, 0.603, 16.863], [1.541, 2.041, 18.833], [8.452, 7.301, 24.518], [7.006, 3.802, 23.002], [10.847, 9.051, 22.496], [6.714, 0.301, 20.911], [1.586, 0.291, 20.84], [9.554, 0.502, 20.358], [2.43, 4.772, 15.146], [1.211, 5.057, 18.55], [9.812, 9.098, 16.62], [7.646, 2.031, 16.089], [9.908, 7.428, 14.685], [1.733, 5.208, 11.348], [5.461, 1.992, 16.144], [3.164, 9.363, 15.033], [3.769, 4.215, 12.615], [1.579, 3.793, 20.838], [10.242, 4.429, 10.814], [9.761, 5.561, 16.552], [8.065, 7.261, 17.036], [3.208, 1.935, 12.392], [5.607, 6.863, 16.306], [0.67, 7.284, 17.245], [5.601, 8.985, 15.276], [7.4, 7.817, 13.946]]}, "run_times": ["melt and quench of 2 cells with the learned potential PET-MAD, 64 runs (162 atoms): 4,202 to 8,250 s each on 4 vCPUs (AMD EPYC).", "r²SCAN relaxation, 127 runs (162 atoms): 141 to 1,299 s each on 16 vCPUs (AMD EPYC, Intel Xeon).", "HSE06 single point, 4 runs (162 atoms): 503 to 770 s each on 16 vCPUs (AMD EPYC, Intel Xeon)."]}